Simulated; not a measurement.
{"formula": "Cu3Si", "space_group": "Imm2", "property": "phonon-limited electrical resistivity", "method": {"name": "Harmonic phonons and their coupling to the electrons by linear response in r²SCAN, without spin–orbit coupling, and then the Boltzmann equation, whose result our own script scales to the converged plasma energy", "program": "dft", "known_error": "In our tests it gave 0.35 to 1.6 times the measured resistivities of 37 compounds, and typically 0.85 times."}, "notes": ["The mesh of phonons stands for a supercell 11 Å wide. The electrons' smearing of 0.4 eV, with which the phonons were calculated, can hide a weak charge-density wave. For the sums over the Fermi surface, the phonons and their coupling were interpolated onto a much denser mesh.", "The resistivity that is given without an axis is the inverse of the conductivity's mean over directions, the mean free path is a mean too, and the plasma energy a root mean square.", "In our tests on 20 superconductors, λ in r²SCAN was typically 1.5 times the value inferred from experiment."], "caution": "Some of these results are doubtful; see the notes after them.", "structure": {"cell": {"a": 2.636, "b": 8.103, "c": 4.37}, "sites": [["Cu", "2a", 0, 0, 0], ["Cu", "4d", 0, 0.2455, 0.3454], ["Si", "2b", 0, 0.5, 0.004]], "relaxed_in": "r²SCAN", "starting_structure": "a calculated one from the Alexandria database"}, "values": {"resistivity_300K_microohm_cm": 6.4, "resistivity_by_axis_300K_microohm_cm": {"a": 6.0, "b": 6.2, "c": 7.1}, "resistivity_rise_300K_percent_per_K": 0.38, "resistivity_77K_microohm_cm": 0.86, "resistivity_of_8nm_wire_along_best_of_three_axes_300K_microohm_cm": 13, "current_weighted_mean_free_path_300K_nm": 16, "drude_lifetime_300K_fs": 14, "electronic_thermal_conductivity_by_wiedemann_franz_300K_W_per_m_K": 110, "plasma_energy_eV": 7.3, "plasma_energy_by_axis_eV": {"a": 7.6, "b": 7.2, "c": 7.1}, "root_mean_square_fermi_speed_1e6_m_per_s": 1.0, "states_of_both_spins_at_fermi_level_per_eV_per_atom": 0.24, "electron_phonon_coupling_lambda": 0.29, "transport_electron_phonon_coupling": 0.31, "phonon_energy_below_which_half_of_the_transport_coupling_lies_meV": 19, "phonon_energy_below_which_half_of_the_resistivity_at_77K_lies_meV": 14}, "measured": ["Measured on Cu3Si (phase not stated): resistivity 53 μΩ cm (film, 293 K)."], "ground_state": {"method": "r²SCAN", "program": "dft", "energy_above_hull_meV_per_atom": 62, "magnetic_order": "none"}, "notes_on_the_results": {"notes": ["In μΩ cm, the resistivity is 1207 times the transport coupling, λ_tr, over the square of the plasma energy in eV, times 0.94 for how fully 300 K excites the phonons, and times 0.98 for the rest: the current favours the states that scatter least, and the bands change within kT of the Fermi level. The rise with temperature and the value at 77 K are by Ziman's formula, which at 77 K lay 10 to 80% above the full Boltzmann equation in our tests.", "The wire is a square one along a, the best of three directions at right angles, whose walls scatter every electron diffusely. Wires in other directions may differ: in our two tests on cubic metals, they gave up to 7% more in NiAl, and about twice as much in ReO₃.", "The mean free path isn't scaled to the converged plasma energy, and its convergence with the mesh for the Fermi surface wasn't checked. With an eighth of the points on the mesh for the Fermi surface, the resistivity comes out 1% lower, and the wire's differs by under 1%. The full mesh's density of states is within 3% of the converged one. The phonons' own mesh wasn't refined. At q = (0, 0.5, 0.5) and q = (0.5, 0, 0.5) in the reciprocal axes of the cell that is given, where a distortion would double the primitive cell, the phonons are merely interpolated, so an instability there could be missed.", "The remaining notes are on the crystal's structure and ground state.", "Another structure of this formula, one built by analogy in space group Pmmn, lies 50 meV per atom below the crystal."]}, "run_times": {"this_property": ["r²SCAN single point (4 atoms, 192 k-points): 7 s on 4 vCPUs (Intel Xeon).", "r²SCAN relaxation (4 atoms, 960 k-points, 6 steps): 22 s on 4 vCPUs (Intel Xeon).", "r²SCAN relaxation (4 atoms, 5,184 k-points, 6 steps): 11 s on 16 vCPUs (AMD EPYC).", "r²SCAN DFPT electron–phonon coupling with its ground state, Boltzmann resistivity and Eliashberg equations (4 atoms, 972 k-points, 36-point q-mesh, 18,432-point fine k- and q-mesh): 23 min on 60 vCPUs (Intel Xeon).", "Together these used 23 vCPU-hours."]}}